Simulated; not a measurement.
{"material": "amorphous Sb₂₉As₂₁Se₃₂Te₁₈", "family": "selector and phase-change alloys", "design": {"base": "Se", "second": "Te", "second_percent": 18, "third": "Sb", "third_percent": 29, "fourth": "As", "fourth_percent": 21}, "nominal_atomic_percent": {"As": 21.0, "Sb": 29.0, "Se": 32.0, "Te": 18.0}, "method": "One cell of this glass, which learned potentials quenched from the melt and DFT then relaxed. One cell's values scatter about the glass's. The melts were cooled under a load, which was chosen to bring six trial glasses near their measured densities. So fast a quench leaves more disorder than a real glass has, and the composition may really crystallise or unmix. VASP then calculated the cells in r²SCAN+rVV10 at one k-point, without spin. A cell counts as relaxed if no force is over 0.15 eV/Å. A learned potential proposes how the ions follow a strain or a field, and directions in which it slides are pinned. That can leave one cell's modulus a fifth too high. The moduli are Voigt's averages, an upper bound. Neighbours are counted within 0.4 Å of the sum of their covalent radii but not across four-membered rings, and their means are over the atoms. The mean bond length averages each kind of bond's median. The formation energy is from the elements' crystals and molecules, whose runs had their own cutoff and k-meshes, with no correction. The electrons' responses are plain r²SCAN's. The spectrum is of independent electrons on a finer mesh, with the empty bands raised by HSE06's shift. Tauc's line is fitted where α is 100,000 to 400,000 per cm. The index is at 1550 nm, from that spectrum alone. The index leaves out the defects' absorption, below the Tauc gap or under 0.25 eV in r²SCAN. A nearly gapless cell's index can be a fifth from the others'.", "check_against_measurements": {"summary": "Against measurements on chalcogenide films and glasses, this method's mean error, and its root-mean-square error in a change, were: density 3% low and 4% (32 cases, and 1 with no value); Young's modulus 14% low and 20% (32 cases); index 7% high and 11% (18 cases); dielectric constant κ 4% high and 24% (8 cases, and 2 with no value); Tauc gap 22% low and 29% (27 cases). Over amorphous materials of all sorts, they were 1% high and 2% for 50 bond lengths, and 1% high and 13% for 53 coordination numbers. Between like materials the Tauc gap did no better than predicting no change. There were too few cases to judge dielectric constant κ. No formation energy or thermal conductivity was compared.", "properties": {"density": {"bar": "met", "least_change_taken_as_resolved": "10%"}, "Young's modulus": {"bar": "missed, with an error in a change of 20%, against a bar of 13% and 44% for predicting no change", "least_change_taken_as_resolved": "22%"}, "refractive index": {"bar": "missed, with an error in a change of 11%, against a bar of 3.5% and 22% for predicting no change", "least_change_taken_as_resolved": "13%"}, "mean bond length": {"bar": "missed, with an error in a change of 2.7% among films, against a bar of 2% and 22% for predicting no change", "least_change_taken_as_resolved": "4%"}, "mean coordination number": {"bar": "missed, with an error in a change of 13% (15% among films), against a bar of 10% and 69% for predicting no change", "least_change_taken_as_resolved": "17%"}}, "failed": {"Tauc gap, between like materials": "an error in a change of 29%, against a bar of 9% and 24% for predicting no change"}}, "atoms_in_the_cell": {"As": 21, "Sb": 29, "Se": 32, "Te": 18}, "density_g_per_cm3": 5.337, "youngs_modulus_gpa": 22.238, "mean_coordination": 2.68, "mean_bond_length_angstrom": 2.67, "formation_energy_ev_per_atom": -0.05, "refractive_index": 4.06, "tauc_gap_ev": 0.831, "bulk_modulus_gpa": 17.616, "shear_modulus_gpa": 8.622, "hse06_gap_between_levels_at_gamma_ev": 1.021, "failures": ["It gave no response to a field. Its Born charges missed their sum rule by over 0.1 e an atom, as a stalled run's can, and it is left out."], "structure_from_the_learned_potential": {"cubic_cell_side_angstrom": 14.453, "positions_angstrom": {"As": [[11.418, 0.294, 0.405], [10.941, 2.865, 3.411], [9.769, 5.388, 10.398], [12.669, 10.487, 2.882], [11.419, 6.88, 9.319], [12.308, 13.945, 11.602], [9.785, 1.476, 12.203], [0.546, 9.713, 11.256], [3.609, 11.89, 12.697], [11.69, 3.086, 12.169], [9.917, 13.344, 9.118], [12.532, 2.499, 14.435], [13.155, 13.275, 13.81], [10.372, 12.386, 11.396], [10.487, 11.578, 2.379], [9.816, 11.814, 14.445], [4.711, 9.803, 13.43], [1.234, 11.249, 13.046], [8.652, 10.33, 3.336], [13.055, 8.276, 1.896], [10.513, 5.245, 12.817]], "Sb": [[11.908, 8.875, 13.955], [10.673, 13.618, 4.316], [6.035, 9.361, 5.775], [3.112, 3.659, 11.712], [2.336, 10.363, 5.392], [6.846, 2.474, 5.43], [5.587, 7.972, 1.528], [8.255, 5.278, 1.804], [1.346, 7.467, 12.557], [13.493, 9.015, 8.188], [3.749, 3.734, 7.266], [8.052, 13.919, 0.104], [2.613, 9.511, 9.593], [9.706, 8.99, 8.896], [10.865, 5.715, 6.953], [2.431, 4.36, 3.374], [13.074, 4.4, 4.406], [11.17, 9.099, 4.842], [6.864, 12.46, 3.484], [1.865, 13.31, 4.714], [0.911, 1.164, 1.742], [13.914, 4.441, 10.322], [6.421, 1.272, 11.186], [1.974, 14.35, 10.236], [4.855, 4.407, 0.188], [6.904, 6.14, 7.969], [13.612, 1.069, 6.89], [5.013, 14.014, 7.164], [7.91, 9.939, 0.45]], "Se": [[0.09, 4.804, 2.29], [11.223, 10.223, 11.008], [6.586, 6.326, 14.027], [6.865, 10.01, 12.438], [3.263, 2.303, 1.873], [2.433, 14.446, 7.654], [7.891, 2.933, 12.583], [12.58, 6.52, 12.979], [13.339, 7.862, 5.87], [0.277, 2.247, 4.822], [10.71, 3.657, 1.093], [7.049, 13.393, 12.101], [5.353, 4.648, 5.392], [7.093, 7.049, 3.369], [12.918, 3.812, 8.054], [6.47, 3.347, 1.914], [4.814, 5.102, 9.189], [9.139, 7.719, 6.436], [8.527, 0.122, 3.156], [4.867, 10.094, 3.563], [9.522, 7.954, 14.303], [6.018, 12.555, 0.971], [6.137, 1.814, 7.894], [9.529, 1.198, 9.816], [7.834, 6.809, 10.422], [12.433, 0.171, 2.594], [9.202, 4.357, 4.185], [0.98, 10.774, 7.71], [1.482, 2.684, 9.797], [4.307, 10.888, 7.008], [3.728, 11.872, 10.324], [3.413, 6.166, 1.556]], "Te": [[1.642, 5.661, 6.49], [8.084, 11.471, 6.287], [13.925, 12.975, 9.783], [10.892, 1.452, 6.233], [1.806, 12.958, 1.935], [13.641, 12.905, 5.513], [7.562, 12.189, 9.055], [3.265, 7.443, 5.174], [0.497, 0.747, 13.35], [4.097, 1.233, 12.827], [8.659, 3.95, 7.74], [4.085, 7.821, 11.845], [1.498, 9.492, 0.492], [1.133, 4.263, 13.499], [1.316, 6.521, 9.704], [11.25, 6.783, 3.06], [11.441, 10.824, 7.416], [4.676, 0.595, 4.56]]}}, "structure_relaxed_by_dft": {"cubic_cell_side_angstrom": 14.564, "positions_angstrom": {"As": [[11.531, 0.336, 0.384], [10.917, 2.904, 3.36], [9.83, 5.478, 10.472], [12.805, 10.553, 2.875], [11.497, 7.0, 9.426], [12.268, 14.087, 11.75], [9.796, 1.495, 12.254], [0.59, 9.875, 11.265], [3.781, 12.018, 12.548], [11.648, 3.176, 12.258], [10.003, 13.411, 9.199], [12.527, 2.629, 14.531], [13.281, 13.438, 13.914], [10.391, 12.42, 11.491], [10.666, 11.766, 2.308], [9.881, 11.971, 14.485], [4.761, 9.979, 13.549], [1.338, 11.631, 12.852], [8.77, 10.571, 3.251], [13.21, 8.352, 1.826], [10.471, 5.332, 12.911]], "Sb": [[11.952, 8.937, 14.044], [10.862, 13.783, 4.303], [6.323, 9.472, 5.653], [3.232, 3.733, 11.911], [2.341, 9.475, 5.656], [7.698, 2.9, 5.433], [5.646, 8.321, 1.603], [8.144, 5.466, 1.552], [1.242, 7.906, 13.012], [13.595, 9.033, 8.248], [4.249, 3.208, 7.279], [8.141, 14.087, 0.031], [2.725, 9.43, 9.703], [9.774, 9.098, 8.967], [10.985, 5.856, 7.02], [2.277, 4.59, 3.403], [12.962, 4.529, 4.3], [11.321, 9.222, 4.839], [7.038, 12.647, 3.442], [2.005, 12.722, 4.376], [0.804, 1.392, 1.823], [14.126, 4.222, 10.643], [6.44, 1.346, 11.204], [1.854, 14.51, 10.595], [4.714, 4.625, 0.287], [6.911, 6.057, 8.06], [13.88, 1.194, 6.86], [4.729, 13.773, 7.285], [7.934, 10.126, 0.449]], "Se": [[14.529, 4.897, 2.235], [11.315, 10.269, 11.067], [6.542, 6.418, 14.131], [6.883, 10.038, 12.518], [3.181, 2.51, 2.017], [2.276, 14.371, 7.979], [7.959, 3.016, 12.547], [12.575, 6.52, 13.069], [13.368, 7.851, 5.895], [0.256, 2.426, 4.772], [10.572, 3.632, 1.045], [7.238, 13.604, 12.082], [5.639, 4.534, 5.451], [7.238, 7.245, 3.289], [13.207, 3.861, 8.175], [6.4, 3.541, 1.927], [5.1, 4.589, 9.324], [9.194, 7.717, 6.513], [8.706, 0.197, 3.156], [5.125, 10.278, 3.482], [9.563, 8.109, 14.502], [6.14, 12.662, 0.893], [6.111, 1.402, 7.718], [9.682, 1.195, 9.826], [7.859, 6.853, 10.451], [12.533, 0.425, 2.569], [9.267, 4.615, 4.171], [1.103, 10.65, 7.703], [1.67, 2.576, 9.959], [4.337, 10.622, 6.934], [4.097, 11.607, 10.242], [3.292, 6.375, 1.721]], "Te": [[1.019, 5.327, 7.145], [8.226, 11.593, 6.284], [13.922, 13.336, 9.864], [11.101, 1.45, 6.275], [1.849, 13.343, 1.653], [13.981, 13.155, 5.441], [7.58, 12.432, 9.06], [3.313, 6.988, 6.531], [0.355, 0.978, 13.465], [4.236, 1.323, 13.013], [8.801, 3.923, 7.917], [3.981, 7.889, 12.136], [1.377, 9.996, 0.372], [1.086, 4.255, 13.534], [1.259, 6.336, 9.767], [11.387, 6.873, 2.988], [11.605, 10.862, 7.478], [3.88, 0.218, 4.777]]}}, "run_times": ["melt and quench on a learned NEP in LAMMPS, and an anneal on PET-MAD-S 1.6, 6 runs (100 atoms): 994 to 1,260 s each on 4 vCPUs (AMD EPYC).", "r²SCAN+rVV10 relaxation in VASP, 6 runs (100 atoms): 467 to 1,822 s each on 16 vCPUs (AMD EPYC, Intel Xeon).", "r²SCAN response to a field in VASP, 4 runs (100 atoms): 1,125 to 6,830 s each on 16 vCPUs (AMD EPYC, Intel Xeon).", "r²SCAN+rVV10 elastic constants in VASP, 6 runs (100 atoms): 526 to 1,027 s each on 16 vCPUs (AMD EPYC, Intel Xeon).", "HSE06 levels in VASP, 4 runs (100 atoms): 186 to 325 s each on 16 vCPUs (AMD EPYC, Intel Xeon).", "r²SCAN optical spectrum in VASP, 4 runs (100 atoms): 519 to 795 s each on 16 vCPUs (AMD EPYC).", "r²SCAN+rVV10 force constants in VASP, 3 runs (100 atoms): 493 to 1,014 s each on 16 vCPUs (AMD EPYC)."]}